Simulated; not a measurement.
{"series": "Scattering at AuAl(010), with about 8 annealed adsorbed atoms on each nm²", "what_changes": "the element", "about": "These values are gathered from the members' own records, and the series may have further members that aren't given here. A pair of members is compared in the methods that have both. The methods disagree on it if two put it in opposite orders, each by more than any stated margin, and it's otherwise too close to tell if one is within that margin. Signs are counted likewise. A percentage is null where the mean size is within the margin. Agreement between methods doesn't show that they're right.", "quantities": [{"quantity": "drift_lost", "methods_and_checks": ["Plane-wave PAW DFT in the DFT code gave the probabilities with which the face reflects each Bloch state at the Fermi level of a half-infinite crystal into each other one. Boltzmann's equation then gave what that costs a current along the face, with the crystal's own band velocities and one mean free path for all states. Nothing is fitted. Structures were relaxed in r²SCAN (with rVV10 under a sheet), in cells about 1 nm wide, but for steps and ordered layers. A learned potential first relaxed any defects and roughness, and annealed or melted any cover that was laid at random, which may have ordered. All methods share those structures. Faces and their endings were chosen by their geometry, and not by their energies. drift_lost is 0 for a face that keeps every electron's velocity along it, and 1 for a diffuse one, and it passes 1 where electrons are turned back. One minus it is the specularity that gives a thick film the same resistivity under Fuchs' boundary condition on this crystal's own Fermi surface. That isn't the one that the free-electron formula would fit, nor the share that keeps its wavevector. The added resistivity times the thickness is for one such face on a film that is much thicker than the mean free path, and doesn't depend on that path. Both are means over the current's directions in the face, unless one is named. A point defect's cross-section is the rise in drift_lost over the flat bare face's, times the area for each defect. The atoms are frozen. Left out are roughness on scales beyond the cell, any conduction by surface states or by a covering layer itself, collisions while an electron lingers at the face, and a thin film's own quantised bands. This method missed its lab check. The main method differed from 14 measured rises in resistivity of thin single-crystal films, of 6 elemental metals, by a factor of 1.8 on average (all too low), with a guessed roughness or cover and the other face diffuse. In the one magnet it was over fourfold too low. It differed from 12 measured effects of covering or roughening a face by a factor of 2.0 on average, and on differences between one metal's covers did hardly better than predicting none. Nearly all of those measurements are from one laboratory. No compound has a firm check. Earlier calculations of scattering at faces missed too. For adsorbates in eight small cells, a cutoff of 570 eV, a thicker slab and a denser self-consistent mesh each moved drift_lost by at most 1.5%, four times the summed k-points by at most 3% (but one bare face's by 7%), and a deeper and finer relaxation by at most 6%. Cells 1.5 times as wide moved it by at most 3% for four rough faces and by +13% for an oxidised one, and raised four lone adsorbates' cross-sections by 0 to 23%. A smearing of 0.2 eV can itself change a face's reflections. Quantum wave packets, in tight-binding models fitted to DFT, were run on wide unrelaxed films 4 to 10 nm thick, with a lifetime of 15 fs. Their rise over the bulk's resistivity was the following multiple of this model's for the same finite film: 1.07 to 1.4 for rough Cu(111) and Cu(100), 1.4 to 1.6 for rough Rh(111), 1.6 to 2.4 for rough Mo(100), 0.8 to 0.9 for flat Cu(111), 1.2 to 1.3 for flat Rh(111), and 1.6 to 1.9 for flat Mo(100). On flat Cu(100) they gave a rise of 2 to 4%, where this model gives under 0.5%."], "members": [{"member": "flat and bare", "r²SCAN": 0.233, "PBEsol": 0.223, "LAK": 0.234, "PBEsol+SOC": 0.223}, {"member": "about 8 O atoms on each nm², laid at random and annealed", "note": "Its own record has a doubt.", "r²SCAN": 0.692, "PBEsol": 0.7, "LAK": 0.707, "PBEsol+SOC": 0.69}], "agreement": {"margin": 0.02, "all methods": {"on_each_member's_sign": {"agree": 2, "disagree": 0}, "on_each_pair's_order": {"agree": 1, "disagree": 0}}, "PBEsol against r²SCAN": {"on_each_member's_sign": {"agree": 2, "disagree": 0}, "on_each_pair's_order": {"agree": 1, "disagree": 0}, "mean_difference": -0.001, "mean_absolute_difference_as_percent_of_the_mean_size": 1.9, "mean_absolute_difference_in_changes_between_members_as_percent_of_their_mean_size": 3.9}, "LAK against r²SCAN": {"on_each_member's_sign": {"agree": 2, "disagree": 0}, "on_each_pair's_order": {"agree": 1, "disagree": 0}, "mean_difference": 0.008, "mean_absolute_difference_as_percent_of_the_mean_size": 1.7, "mean_absolute_difference_in_changes_between_members_as_percent_of_their_mean_size": 3.1}, "PBEsol+SOC against r²SCAN": {"on_each_member's_sign": {"agree": 2, "disagree": 0}, "on_each_pair's_order": {"agree": 1, "disagree": 0}, "mean_difference": -0.006, "mean_absolute_difference_as_percent_of_the_mean_size": 1.3, "mean_absolute_difference_in_changes_between_members_as_percent_of_their_mean_size": 1.7}}}]}